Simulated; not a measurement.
{"pair": "N–Co", "atomic_numbers": [7, 27], "series": ["Short-range repulsion between N and another atom", "Short-range repulsion between Co and another atom"], "about": "The energy of two neutral atoms as they're pushed together, over that of the separate atoms in the same method. It sets how an ion scatters and slows in plasma etching, sputtering and implantation. Each value is that of the lowest electronic state found with the nuclei at rest. A real collision can be too fast to stay in that state, and can eject electrons, and in a solid the neighbours change the last few eV.", "method": "All-electron calculations in PySCF, spin-unrestricted, with scalar relativity (spin-free X2C), Gaussian nuclei, density fitting and no spin–orbit coupling. The basis is Dyall's uncontracted all-electron triple-zeta one, to which we added even-tempered diffuse functions, and d and f functions in its gaps. It has no counterpoise correction. Of the functionals, r²SCAN is the main one, and only ωB97M-V has a term for dispersion.", "search": "At each distance r²SCAN searched the spins and the numbers of filled σ, π, δ and φ orbitals, in the like double-zeta basis, with real orbitals and the symmetry C2v. It moved one electron at a time, tried the neighbouring distances' configurations and orbitals, and tried opposite spins on the two atoms. The other methods ranked up to twelve of its configurations within 2 eV of its lowest, in that basis. Its own lowest few and each of theirs were then run in the triple-zeta basis, where each method gives its lowest. They all start from r²SCAN's orbitals, so they can miss a state that it puts higher or lacks, as where Hartree–Fock would part the two spins further, or slide into another of the same symmetry. No solution's stability was tested, so one may be a saddle point, and too high. For each free atom, up to eight within 2 eV were run in every method. A d-block atom was also run from every high-spin filling of its s and d orbitals, and of their hybrids. Under about 100 eV, Hartree–Fock then made a like search of its own for the pair, and gives the lower of its two results. MP2 and CCSD(T) weren't run on that search's states.", "correlated_methods": "CCSD(T) is unrestricted MP2 in the triple-zeta basis, plus the difference between CCSD(T) and MP2 in the double-zeta one, without its highest empty orbitals. For the pair it's the lowest over the configurations that are lowest in r²SCAN, ωB97M-V or MP2. A run with an amplitude over 0.6 has broken down, and isn't counted, for the pair or for an atom. CCSD(T) also needs the same Hartree–Fock determinant in both bases. So under 100 eV it isn't given where a jump in the difference between their MP2 correlation energies suggests otherwise, as at about 0.2% of points. MP2 and CCSD(T) correlate all 34 electrons.", "formulas": "ZBL, Kr–C and Molière aren't calculations of this pair. They're the general screened Coulomb formulas that simulators of sputtering and implantation use, with the last two on Firsov's screening length, as in SDTrimSP's manual (Mutzke et al., report IPP 2019-02).", "numerical_checks": "A sample of 89 pairs was searched again, about twice as widely. Atoms with open d shells are the hardest to search, and there is one such atom in 39 of those pairs, and two in 14. Of the sample's 1845 distances, the second search was over 0.05 eV lower at 5 (at worst by 0.08 eV, for Mg–La at 2.2 Å, or 4% of its energy of 2.11 eV), and the first at 4 (at worst by 0.12 eV, for Br–Zr at 2 Å, or 7.1% of its energy of -1.67 eV). At 24 test geometries of 12 pairs, a much finer grid, exact integrals on the same density, and dropping fewer nearly dependent functions each moved r²SCAN's repulsion by at most 0.004 eV, and at most 0.7%.", "lab_check": "This sort of pair hasn't been checked against measurements, which we have only for pairs of noble gases. Pairs of noble gases missed our check against 26 curves of 14 pairs, which were fitted to the scattering of fast beams between 1954 and 1974, and mostly come from one review (Leonas, Sov. Phys. Usp. 15, 266 (1973)). At the middles of those curves, from 0.4 to 78 eV, r²SCAN's closest approach is off by a mean 5.4% (the mark was 5%, the signed mean is +3.7% and the worst 13%), CCSD(T)'s by 5.4% and the ZBL formula's by 9.7%. In its changes between pairs, of a mean 0.61 Å, r²SCAN is off by 21% (the mark was a third), with the right sign in 219 of the 222 over 0.1 Å.", "doubts": ["CCSD(T) puts the free Co atom's configuration that is lowest in r²SCAN 0.6 eV over another. So the two methods' curves end in unlike atoms, and r²SCAN's last few eV are less sure, as are the formulas' errors against them.", "Some of these results are doubtful; see the notes after them."], "free_atoms_in_r²SCAN": {"N": {"spin": 3, "highest_filled_level_eV": -8.89}, "Co": {"spin": 3, "highest_filled_level_eV": -4.22}}, "energies_eV": [{"distance_Å": 0.125, "r²SCAN": 9226.0, "LDA": 9217.2, "PBE0": 9225.4, "ωB97M-V": 9228.1, "Hartree–Fock": 9232.2, "MP2": 9227.4, "CCSD(T)": 9227.7, "ZBL": 9151.0, "Kr–C": 9346.1, "Molière": 8943.9}, {"distance_Å": 0.15, "r²SCAN": 6690.7, "LDA": 6682.4, "PBE0": 6690.1, "ωB97M-V": 6692.6, "Hartree–Fock": 6696.1, "MP2": 6692.0, "CCSD(T)": 6692.2, "ZBL": 6663.2, "Kr–C": 6821.5, "Molière": 6537.6}, {"distance_Å": 0.2, "r²SCAN": 3802.0, "LDA": 3795.2, "PBE0": 3801.5, "ωB97M-V": 3803.5, "Hartree–Fock": 3805.3, "MP2": 3802.2, "CCSD(T)": 3802.3, "ZBL": 3880.2, "Kr–C": 4011.7, "Molière": 3863.8}, {"distance_Å": 0.25, "r²SCAN": 2340.2, "LDA": 2334.3, "PBE0": 2339.8, "ωB97M-V": 2341.5, "Hartree–Fock": 2342.4, "MP2": 2339.9, "CCSD(T)": 2340.0, "ZBL": 2451.2, "Kr–C": 2570.7, "Molière": 2503.6}, {"distance_Å": 0.3, "r²SCAN": 1541.7, "LDA": 1536.1, "PBE0": 1541.3, "ωB97M-V": 1543.0, "Hartree–Fock": 1543.8, "MP2": 1541.5, "CCSD(T)": 1541.6, "ZBL": 1634.9, "Kr–C": 1741.5, "Molière": 1727.9}, {"distance_Å": 0.35, "r²SCAN": 1070.5, "LDA": 1065.2, "PBE0": 1070.2, "ωB97M-V": 1071.8, "Hartree–Fock": 1073.1, "MP2": 1070.7, "CCSD(T)": 1070.8, "ZBL": 1134.9, "Kr–C": 1226.7, "Molière": 1247.9}, {"distance_Å": 0.4, "r²SCAN": 764.0, "LDA": 759.0, "PBE0": 763.8, "ωB97M-V": 765.3, "Hartree–Fock": 767.6, "MP2": 764.7, "CCSD(T)": 764.9, "ZBL": 812.6, "Kr–C": 889.7, "Molière": 932.1}, {"distance_Å": 0.45, "r²SCAN": 547.0, "LDA": 542.1, "PBE0": 547.0, "ωB97M-V": 548.3, "Hartree–Fock": 551.4, "MP2": 547.8, "CCSD(T)": 548.3, "ZBL": 596.7, "Kr–C": 660.2, "Molière": 713.9}, {"distance_Å": 0.5, "r²SCAN": 386.6, "LDA": 382.2, "PBE0": 386.4, "ωB97M-V": 387.6, "Hartree–Fock": 391.4, "MP2": 386.3, "CCSD(T)": 387.3, "ZBL": 447.4, "Kr–C": 499.2, "Molière": 557.5}, {"distance_Å": 0.6, "r²SCAN": 194.0, "LDA": 190.6, "PBE0": 193.8, "ωB97M-V": 194.7, "Hartree–Fock": 198.1, "MP2": 193.2, "CCSD(T)": 194.5, "ZBL": 264.3, "Kr–C": 298.5, "Molière": 354.2}, {"distance_Å": 0.7, "r²SCAN": 101.0, "LDA": 97.97, "PBE0": 101.0, "ωB97M-V": 101.6, "Hartree–Fock": 105.6, "MP2": 100.1, "CCSD(T)": 101.4, "ZBL": 164.4, "Kr–C": 187.2, "Molière": 233.8}, {"distance_Å": 0.8, "r²SCAN": 54.47, "LDA": 51.49, "PBE0": 54.58, "ωB97M-V": 54.93, "Hartree–Fock": 59.85, "MP2": 53.47, "CCSD(T)": 54.83, "ZBL": 106.2, "Kr–C": 121.8, "Molière": 158.2}, {"distance_Å": 0.9, "r²SCAN": 29.66, "LDA": 26.66, "PBE0": 29.89, "ωB97M-V": 30.11, "Hartree–Fock": 36.03, "MP2": 28.47, "CCSD(T)": 30.1, "ZBL": 70.64, "Kr–C": 81.62, "Molière": 109.0}, {"distance_Å": 1.0, "r²SCAN": 15.43, "LDA": 12.42, "PBE0": 15.83, "ωB97M-V": 16.01, "Hartree–Fock": 22.8, "MP2": 13.86, "CCSD(T)": 15.98, "ZBL": 48.12, "Kr–C": 55.99, "Molière": 76.13}, {"distance_Å": 1.1, "r²SCAN": 6.949, "LDA": 3.951, "PBE0": 7.532, "ωB97M-V": 7.718, "Hartree–Fock": 14.87, "MP2": 4.74, "CCSD(T)": 7.55, "ZBL": 33.42, "Kr–C": 39.14, "Molière": 53.73}, {"distance_Å": 1.2, "r²SCAN": 1.979, "LDA": -0.975, "PBE0": 2.688, "ωB97M-V": 2.915, "Hartree–Fock": 9.651, "MP2": -0.983, "CCSD(T)": 2.551, "ZBL": 23.59, "Kr–C": 27.78, "Molière": 38.24}, {"distance_Å": 1.3, "r²SCAN": -0.722, "LDA": -3.616, "PBE0": 0.084, "ωB97M-V": 0.337, "Hartree–Fock": 6.75, "MP2": -4.184, "CCSD(T)": -0.23, "ZBL": 16.9, "Kr–C": 19.96, "Molière": 27.42}, {"distance_Å": 1.4, "r²SCAN": -2.305, "LDA": -4.796, "PBE0": -1.442, "ωB97M-V": -1.002, "Hartree–Fock": 4.723, "MP2": -5.475, "CCSD(T)": -1.561, "ZBL": 12.27, "Kr–C": 14.49, "Molière": 19.77}], "closest_approach": {"about": "The turning point of a head-on collision with that energy in the centre-of-mass frame, by interpolating each method's energies.", "values": [{"energy_eV": 1, "distance_Å": {"r²SCAN": 1.23, "LDA": 1.153, "PBE0": 1.258, "ωB97M-V": 1.268, "MP2": 1.159, "CCSD(T)": 1.247, "ZBL": 2.332, "Kr–C": 2.313, "Molière": 2.372}, "formulas'_errors_in_%_of_r²SCAN's_distance": {"ZBL": 89.6, "Kr–C": 88.0, "Molière": 92.8}, "of_the_methods_but_Hartree–Fock": {"spread_in_%_of_r²SCAN's_distance": 9.4, "against_ZBL": "all stop the atoms closer together"}}, {"energy_eV": 3, "distance_Å": {"r²SCAN": 1.174, "LDA": 1.115, "PBE0": 1.191, "ωB97M-V": 1.198, "MP2": 1.125, "CCSD(T)": 1.188, "ZBL": 1.889, "Kr–C": 1.925, "Molière": 2.004}, "formulas'_errors_in_%_of_r²SCAN's_distance": {"ZBL": 60.9, "Kr–C": 63.9, "Molière": 70.7}, "of_the_methods_but_Hartree–Fock": {"spread_in_%_of_r²SCAN's_distance": 7.0, "against_ZBL": "all stop the atoms closer together"}}, {"energy_eV": 10, "distance_Å": {"r²SCAN": 1.058, "LDA": 1.024, "PBE0": 1.064, "ωB97M-V": 1.067, "Hartree–Fock": 1.191, "MP2": 1.037, "CCSD(T)": 1.065, "ZBL": 1.466, "Kr–C": 1.519, "Molière": 1.614}, "formulas'_errors_in_%_of_r²SCAN's_distance": {"ZBL": 38.6, "Kr–C": 43.6, "Molière": 52.5}, "of_the_methods_but_Hartree–Fock": {"spread_in_%_of_r²SCAN's_distance": 4.1, "against_ZBL": "all stop the atoms closer together"}}, {"energy_eV": 30, "distance_Å": {"r²SCAN": 0.898, "LDA": 0.883, "PBE0": 0.899, "ωB97M-V": 0.901, "Hartree–Fock": 0.939, "MP2": 0.892, "CCSD(T)": 0.901, "ZBL": 1.131, "Kr–C": 1.177, "Molière": 1.273}, "formulas'_errors_in_%_of_r²SCAN's_distance": {"ZBL": 25.9, "Kr–C": 31.1, "Molière": 41.7}, "of_the_methods_but_Hartree–Fock": {"spread_in_%_of_r²SCAN's_distance": 2.0, "against_ZBL": "all stop the atoms closer together"}}, {"energy_eV": 100, "distance_Å": {"r²SCAN": 0.702, "LDA": 0.697, "PBE0": 0.702, "ωB97M-V": 0.703, "Hartree–Fock": 0.709, "MP2": 0.7, "CCSD(T)": 0.702, "ZBL": 0.814, "Kr–C": 0.848, "Molière": 0.924}, "formulas'_errors_in_%_of_r²SCAN's_distance": {"ZBL": 16.1, "Kr–C": 20.9, "Molière": 31.7}, "of_the_methods_but_Hartree–Fock": {"spread_in_%_of_r²SCAN's_distance": 0.8, "against_ZBL": "all stop the atoms closer together"}}, {"energy_eV": 300, "distance_Å": {"r²SCAN": 0.536, "LDA": 0.534, "PBE0": 0.536, "ωB97M-V": 0.537, "Hartree–Fock": 0.538, "MP2": 0.536, "CCSD(T)": 0.537, "ZBL": 0.575, "Kr–C": 0.599, "Molière": 0.639}, "formulas'_errors_in_%_of_r²SCAN's_distance": {"ZBL": 7.2, "Kr–C": 11.7, "Molière": 19.2}, "of_the_methods_but_Hartree–Fock": {"spread_in_%_of_r²SCAN's_distance": 0.4, "against_ZBL": "all stop the atoms closer together"}}, {"energy_eV": 1000, "distance_Å": {"r²SCAN": 0.3599, "LDA": 0.3591, "PBE0": 0.3598, "ωB97M-V": 0.3601, "Hartree–Fock": 0.3603, "MP2": 0.3599, "CCSD(T)": 0.3599, "ZBL": 0.3685, "Kr–C": 0.3813, "Molière": 0.3875}, "formulas'_errors_in_%_of_r²SCAN's_distance": {"ZBL": 2.4, "Kr–C": 6.0, "Molière": 7.7}, "of_the_methods_but_Hartree–Fock": {"spread_in_%_of_r²SCAN's_distance": 0.3, "against_ZBL": "all stop the atoms closer together"}}, {"energy_eV": 3000, "distance_Å": {"r²SCAN": 0.2235, "LDA": 0.2233, "PBE0": 0.2235, "ωB97M-V": 0.2235, "Hartree–Fock": 0.2236, "MP2": 0.2235, "CCSD(T)": 0.2235, "ZBL": 0.2271, "Kr–C": 0.2318, "Molière": 0.2281}, "formulas'_errors_in_%_of_r²SCAN's_distance": {"ZBL": 1.6, "Kr–C": 3.7, "Molière": 2.1}, "of_the_methods_but_Hartree–Fock": {"spread_in_%_of_r²SCAN's_distance": 0.1, "against_ZBL": "all stop the atoms closer together"}}]}, "momentum_transfer_cross_section": {"about": "The classical scattering integral of 1 − cos θ over the impact area, at that energy in the centre-of-mass frame, by our own quadrature. A calculated curve counts only where it's positive, so the pair's attraction is left out. The nuclear stopping is the energy that the moving atom loses to one at rest, integrated over the impact area, and so is that area times half its loss in a head-on collision. It's for the elements' mean masses, and leaves out electronic stopping.", "values": [{"energy_eV": 100, "area_Å²": {"r²SCAN": 1.83, "LDA": 1.8, "PBE0": 1.83, "ωB97M-V": 1.83, "MP2": 1.83, "CCSD(T)": 1.83, "ZBL": 2.58, "Kr–C": 2.8, "Molière": 3.32}, "formulas'_errors_in_%_of_r²SCAN's_area": {"ZBL": 40.8, "Kr–C": 53.1, "Molière": 81.5}, "nuclear_stopping": {"N on Co": {"energy_in_the_laboratory_eV": 124, "eV_Å²": {"r²SCAN": 70.4, "ZBL": 99.0}}, "Co on N": {"energy_in_the_laboratory_eV": 521, "eV_Å²": {"r²SCAN": 296.0, "ZBL": 417.0}}}}, {"energy_eV": 300, "area_Å²": {"r²SCAN": 1.1, "LDA": 1.09, "PBE0": 1.1, "ωB97M-V": 1.1, "MP2": 1.1, "CCSD(T)": 1.1, "ZBL": 1.34, "Kr–C": 1.46, "Molière": 1.7}, "formulas'_errors_in_%_of_r²SCAN's_area": {"ZBL": 22.2, "Kr–C": 32.8, "Molière": 55.2}, "nuclear_stopping": {"N on Co": {"energy_in_the_laboratory_eV": 371, "eV_Å²": {"r²SCAN": 126.0, "ZBL": 155.0}}, "Co on N": {"energy_in_the_laboratory_eV": 1562, "eV_Å²": {"r²SCAN": 532.0, "ZBL": 650.0}}}}, {"energy_eV": 1000, "area_Å²": {"r²SCAN": 0.549, "LDA": 0.547, "PBE0": 0.549, "ωB97M-V": 0.55, "MP2": 0.55, "CCSD(T)": 0.55, "ZBL": 0.584, "Kr–C": 0.631, "Molière": 0.684}, "formulas'_errors_in_%_of_r²SCAN's_area": {"ZBL": 6.4, "Kr–C": 14.9, "Molière": 24.6}, "nuclear_stopping": {"N on Co": {"energy_in_the_laboratory_eV": 1238, "eV_Å²": {"r²SCAN": 211.0, "ZBL": 224.0}}, "Co on N": {"energy_in_the_laboratory_eV": 5207, "eV_Å²": {"r²SCAN": 887.0, "ZBL": 944.0}}}}, {"energy_eV": 3000, "area_Å²": {"r²SCAN": 0.231, "LDA": 0.231, "PBE0": 0.231, "ωB97M-V": 0.231, "MP2": 0.231, "CCSD(T)": 0.231, "ZBL": 0.241, "Kr–C": 0.254, "Molière": 0.255}, "formulas'_errors_in_%_of_r²SCAN's_area": {"ZBL": 4.0, "Kr–C": 10.0, "Molière": 10.2}, "nuclear_stopping": {"N on Co": {"energy_in_the_laboratory_eV": 3713, "eV_Å²": {"r²SCAN": 267.0, "ZBL": 277.0}}, "Co on N": {"energy_in_the_laboratory_eV": 15622, "eV_Å²": {"r²SCAN": 1120.0, "ZBL": 1170.0}}}}]}, "electronic_states": {"about": "In r²SCAN. The screening is the energy as a share of the bare nuclei's repulsion. The spin is the excess of electrons with one spin over those with the other, or 2S. Where S² is well over S(S + 1), the determinant mixes several spin states, and its spin needn't be the true ground state's. Other methods' spins are given where their lowest configuration's differs. A dipole is positive if the second atom's end is. The next configuration's energy is over the lowest's, and is given only where one that was run lies within 1 eV. It has to differ in its numbers of σ, π, δ or φ electrons, or of doubly filled orbitals.", "values": [{"distance_Å": 0.125, "screening": 0.424, "electrons": "16 σ, 14 π, 4 δ", "spin": 2, "S²": 2.03, "highest_filled_level_eV": -6.27, "dipole_D": -1.62, "starts_tried": 9}, {"distance_Å": 0.15, "screening": 0.369, "electrons": "16 σ, 14 π, 4 δ", "spin": 2, "S²": 2.05, "highest_filled_level_eV": -6.36, "dipole_D": -1.02, "starts_tried": 10}, {"distance_Å": 0.2, "screening": 0.279, "electrons": "16 σ, 14 π, 4 δ", "spin": 2, "S²": 2.08, "highest_filled_level_eV": -5.78, "dipole_D": -0.27, "starts_tried": 13}, {"distance_Å": 0.25, "screening": 0.215, "electrons": "16 σ, 14 π, 4 δ", "spin": 2, "S²": 2.07, "highest_filled_level_eV": -5.68, "dipole_D": -0.32, "starts_tried": 12}, {"distance_Å": 0.3, "screening": 0.17, "electrons": "16 σ, 14 π, 4 δ", "spin": 2, "S²": 2.07, "highest_filled_level_eV": -5.84, "dipole_D": -0.71, "starts_tried": 10}, {"distance_Å": 0.35, "screening": 0.138, "electrons": "16 σ, 14 π, 4 δ", "spin": 2, "S²": 2.06, "highest_filled_level_eV": -6.0, "dipole_D": -1.24, "starts_tried": 10}, {"distance_Å": 0.4, "screening": 0.112, "electrons": "16 σ, 14 π, 4 δ", "spin": 2, "S²": 2.06, "highest_filled_level_eV": -5.81, "dipole_D": -1.8, "starts_tried": 12}, {"distance_Å": 0.45, "screening": 0.0905, "electrons": "16 σ, 14 π, 4 δ", "spin": 2, "S²": 2.41, "highest_filled_level_eV": -5.62, "dipole_D": -0.63, "spin_in_other_methods": {"Hartree–Fock": 4, "MP2": 4}, "next_configuration_eV": 0.0, "starts_tried": 16}, {"distance_Å": 0.5, "screening": 0.071, "electrons": "17 σ, 13 π, 4 δ", "spin": 2, "S²": 2.0, "highest_filled_level_eV": -4.19, "dipole_D": -0.5, "spin_in_other_methods": {"ωB97M-V": 0, "CCSD(T)": 0}, "next_configuration_eV": 0.37, "starts_tried": 14}, {"distance_Å": 0.6, "screening": 0.0428, "electrons": "17 σ, 13 π, 4 δ", "spin": 2, "S²": 2.0, "highest_filled_level_eV": -3.75, "dipole_D": -1.73, "spin_in_other_methods": {"LDA": 0}, "next_configuration_eV": 0.35, "starts_tried": 12}, {"distance_Å": 0.7, "screening": 0.026, "electrons": "17 σ, 13 π, 4 δ", "spin": 2, "S²": 2.0, "highest_filled_level_eV": -3.67, "dipole_D": -1.99, "spin_in_other_methods": {"LDA": 0, "ωB97M-V": 0, "CCSD(T)": 0}, "next_configuration_eV": 0.28, "starts_tried": 12}, {"distance_Å": 0.8, "screening": 0.016, "electrons": "17 σ, 13 π, 4 δ", "spin": 2, "S²": 2.0, "highest_filled_level_eV": -3.66, "dipole_D": -1.89, "spin_in_other_methods": {"LDA": 0, "ωB97M-V": 0, "CCSD(T)": 0}, "next_configuration_eV": 0.17, "starts_tried": 12}, {"distance_Å": 0.9, "screening": 0.00981, "electrons": "17 σ, 13 π, 4 δ", "spin": 2, "S²": 2.0, "highest_filled_level_eV": -3.74, "dipole_D": -1.47, "spin_in_other_methods": {"LDA": 0, "PBE0": 0, "ωB97M-V": 0, "MP2": 0, "CCSD(T)": 0}, "next_configuration_eV": 0.08, "starts_tried": 11}, {"distance_Å": 1.0, "screening": 0.00567, "electrons": "17 σ, 13 π, 4 δ", "spin": 2, "S²": 2.0, "highest_filled_level_eV": -3.9, "dipole_D": -0.78, "spin_in_other_methods": {"LDA": 0, "PBE0": 0, "ωB97M-V": 0, "MP2": 0, "CCSD(T)": 0}, "next_configuration_eV": 0.02, "starts_tried": 15}, {"distance_Å": 1.1, "screening": 0.00281, "electrons": "17 σ, 13 π, 4 δ", "spin": 2, "S²": 2.0, "highest_filled_level_eV": -4.14, "dipole_D": 0.04, "spin_in_other_methods": {"LDA": 0, "ωB97M-V": 0, "Hartree–Fock": 4, "MP2": 0, "CCSD(T)": 0}, "next_configuration_eV": 0.01, "starts_tried": 17}, {"distance_Å": 1.2, "screening": 0.000873, "electrons": "17 σ, 13 π, 4 δ", "spin": 2, "S²": 2.0, "highest_filled_level_eV": -4.41, "dipole_D": 0.89, "spin_in_other_methods": {"LDA": 0, "ωB97M-V": 0, "Hartree–Fock": 4, "MP2": 0, "CCSD(T)": 0}, "next_configuration_eV": 0.01, "starts_tried": 33}, {"distance_Å": 1.3, "screening": -0.000345, "electrons": "17 σ, 13 π, 4 δ", "spin": 2, "S²": 2.01, "highest_filled_level_eV": -4.68, "dipole_D": 1.69, "spin_in_other_methods": {"LDA": 0, "ωB97M-V": 0, "Hartree–Fock": 4, "MP2": 0, "CCSD(T)": 0}, "next_configuration_eV": 0.03, "starts_tried": 33}, {"distance_Å": 1.4, "screening": -0.00119, "electrons": "17 σ, 14 π, 3 δ", "spin": 4, "S²": 6.01, "highest_filled_level_eV": -5.49, "dipole_D": 2.78, "spin_in_other_methods": {"LDA": 0, "Hartree–Fock": 2, "MP2": 0, "CCSD(T)": 0}, "next_configuration_eV": 0.32, "starts_tried": 39}]}, "convergence_with_the_basis": [{"distance_Å": 0.25, "r²SCAN_eV": {"double_zeta": 2359.8, "triple_zeta": 2340.2, "quadruple_zeta": 2339.5}, "triple_over_quadruple_in_%": 0.0}, {"distance_Å": 0.5, "r²SCAN_eV": {"double_zeta": 393.1, "triple_zeta": 386.6, "quadruple_zeta": 386.1}, "triple_over_quadruple_in_%": 0.1}, {"distance_Å": 0.9, "r²SCAN_eV": {"double_zeta": 31.0, "triple_zeta": 29.66, "quadruple_zeta": 29.58}, "triple_over_quadruple_in_%": 0.3}, {"distance_Å": 1.2, "r²SCAN_eV": {"double_zeta": 2.263, "triple_zeta": 1.979, "quadruple_zeta": 1.97}, "triple_over_quadruple_in_%": 0.5}], "against_VASP": {"about": "How close VASP's PAW files can come. These are other runs than those above: r²SCAN without spin and with Fermi smearing of 0.3 eV, for the pair and its atoms, so that both codes treat spin and occupations alike. The values are free energies. VASP had its PBE-made files, a cubic box of 11 Å and the stated cutoff. Its error is against PySCF with all electrons, and includes those of its frozen cores, its overlapping spheres, its cutoff and its box, and that of PySCF's basis. The box's reached 3.5% in tests with Cs, at 3 eV. VASP's error is given as a percentage only where the all-electron repulsion is over 3 eV. A null is a run that didn't converge or finish, as VASP's may not where its spheres overlap far.", "values": [{"distance_Å": 0.7, "all_electrons_eV": 96.31, "VASP_eV": {"N and Co at 400 eV": 104.1, "N and Co_pv at 400 eV": 152.6, "N_h_GW and Co_sv_GW at 900 eV": 110.6}, "error_in_%": {"N and Co at 400 eV": 8.0, "N and Co_pv at 400 eV": 58.4, "N_h_GW and Co_sv_GW at 900 eV": 14.8}}, {"distance_Å": 0.8, "all_electrons_eV": 49.69, "VASP_eV": {"N and Co at 400 eV": 62.15, "N and Co_pv at 400 eV": 82.05, "N_h_GW and Co_sv_GW at 900 eV": 56.06}, "error_in_%": {"N and Co at 400 eV": 25.1, "N and Co_pv at 400 eV": 65.1, "N_h_GW and Co_sv_GW at 900 eV": 12.8}}, {"distance_Å": 0.9, "all_electrons_eV": 24.8, "VASP_eV": {"N and Co at 400 eV": 34.69, "N and Co_pv at 400 eV": 42.52, "N_h_GW and Co_sv_GW at 900 eV": 27.38}, "error_in_%": {"N and Co at 400 eV": 39.9, "N and Co_pv at 400 eV": 71.5, "N_h_GW and Co_sv_GW at 900 eV": 10.4}}, {"distance_Å": 1.0, "all_electrons_eV": 10.52, "VASP_eV": {"N and Co at 400 eV": 16.73, "N and Co_pv at 400 eV": 19.88, "N_h_GW and Co_sv_GW at 900 eV": 11.54}, "error_in_%": {"N and Co at 400 eV": 59.0, "N and Co_pv at 400 eV": 89.0, "N_h_GW and Co_sv_GW at 900 eV": 9.7}}, {"distance_Å": 1.1, "all_electrons_eV": 2.019, "VASP_eV": {"N and Co at 400 eV": 5.476, "N and Co_pv at 400 eV": 6.738, "N_h_GW and Co_sv_GW at 900 eV": 2.427}}, {"distance_Å": 1.2, "all_electrons_eV": -2.953, "VASP_eV": {"N and Co at 400 eV": -1.167, "N and Co_pv at 400 eV": -0.663, "N_h_GW and Co_sv_GW at 900 eV": -2.769}}, {"distance_Å": 1.3, "all_electrons_eV": -5.655, "VASP_eV": {"N and Co at 400 eV": -4.766, "N and Co_pv at 400 eV": -4.563, "N_h_GW and Co_sv_GW at 900 eV": -5.55}}, {"distance_Å": 1.4, "all_electrons_eV": -6.921, "VASP_eV": {"N and Co at 400 eV": -6.482, "N and Co_pv at 400 eV": -6.397, "N_h_GW and Co_sv_GW at 900 eV": -6.852}}, {"distance_Å": 1.5, "all_electrons_eV": -7.308, "VASP_eV": {"N and Co at 400 eV": -7.082, "N and Co_pv at 400 eV": -7.047, "N_h_GW and Co_sv_GW at 900 eV": -7.261}}, {"distance_Å": 1.6, "all_electrons_eV": -7.178, "VASP_eV": {"N and Co at 400 eV": -7.053, "N and Co_pv at 400 eV": -7.036, "N_h_GW and Co_sv_GW at 900 eV": -7.146}}, {"distance_Å": 1.8, "all_electrons_eV": -6.203, "VASP_eV": {"N and Co at 400 eV": -6.145, "N and Co_pv at 400 eV": -6.146, "N_h_GW and Co_sv_GW at 900 eV": -6.182}}]}, "notes_on_the_results": {"doubts": ["At 0.45 Å a coupled-cluster amplitude is over 0.25, so one determinant describes the pair poorly, and MP2 and CCSD(T) are less sure there.", "At 1, 1.1, 1.2, 1.3, 1.4 Å MP2 is over 1.5 eV and over 10% from CCSD(T), so its second order isn't enough there."]}, "run_times": ["a free atom's levels in PySCF, in r²SCAN and then Hartree–Fock, to choose its frozen core, 2 runs (1 atoms): 2 to 7 s each on 16 vCPUs (AMD EPYC).", "all-electron runs of a free atom in PySCF: a search of its configurations in r²SCAN, and then LDA, PBE0, ωB97M-V, Hartree–Fock, MP2 and CCSD(T), 2 runs (1 atoms): 9 to 323 s each on 16 vCPUs (AMD EPYC).", "all-electron runs of the pair at each distance in PySCF: a search of its configurations in r²SCAN, and then LDA, PBE0, ωB97M-V, Hartree–Fock, MP2 and CCSD(T) (2 atoms): 4,207 s on 16 vCPUs (AMD EPYC).", "a search of the pair's configurations, in all-electron Hartree–Fock in PySCF (2 atoms): 240 s on 16 vCPUs (AMD EPYC).", "all-electron runs of a free atom in PySCF, from each high-spin filling of its s and d orbitals: r²SCAN, LDA, PBE0, ωB97M-V, Hartree–Fock, MP2 and CCSD(T) (1 atoms): 231 s on 16 vCPUs (AMD EPYC).", "all-electron r²SCAN single points without spin in PySCF, of the pair and its atoms (2 atoms): 77 s on 16 vCPUs (AMD EPYC)."]}